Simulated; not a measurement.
{"formula": "Ru5Ir", "space_group": "Cm", "property": "orbital make-up of the electronic states", "method": {"name": "r²SCAN, with Löwdin's projections of the states", "program": "our DFT code", "known_error": "In our tests on 61 crystals, our DFT code and VASP agreed within 0.05 eV on a centre and 1 point on a share nine times in ten, but another choice of orbitals often changes a share by 10 to 60% of itself, and typically moves a centre by 0.1 eV, or by 0.3 for an early metal's d and 0.7 for a metal's p."}, "notes": ["Our DFT code projects the states on free atoms' orbitals, made orthogonal by Löwdin's method, and our own script averages over energy, so counts and shares are approximate.", "A shell's centre is the mean energy of the middle 80% of its filled states, over all its element's atoms, and its marks are the means around their 10% and 90% points. Its count includes its share of the bonds, so a formally empty shell has one too.", "Energies are from the Fermi level, and states are counted down to −12 eV. A shell may have gaps between its marks, so its centre is a mean and needn't be a level. Weight in a distant band can pull a mark far out, and the centre too.", "Densities of states are of both spins, and are converged to about 5%, except beside narrow peaks and in dips. Those at the Fermi level are averaged over about 0.1 eV, so beside a steep edge they take in its tail.", "The rest of the states lies in shells that aren't named, such as most elements' outer s, or in no orbital, as between the atoms. Most metals' empty p shells aren't projected on, so their neighbours' counts and shares take in part of that weight.", "These states are calculated without spin–orbit coupling, which would split Ir 5d."], "caution": "The crystal's structure or ground state is in some doubt; see the notes after the results.", "values": {"filled_shells": {"Ru 4d": {"electrons_per_atom": 7.1, "centre_eV": -3.35, "lower_mark_eV": -6.0, "upper_mark_eV": -0.9}, "Ir 5d": {"electrons_per_atom": 7.8, "centre_eV": -4.1, "lower_mark_eV": -6.4, "upper_mark_eV": -1.3}}, "states_at_the_fermi_level_per_eV_per_atom": 0.76, "mean_states_per_eV_per_atom_in_ranges_from_the_fermi_level": {"−1.5 to 0 eV": 0.84, "−0.3 to 0 eV": 0.75, "0 to 0.3 eV": 0.79, "0 to 1.5 eV": 1.24}, "shares_at_the_fermi_level_percent": {"Ru 4d": 81, "Ir 5d": 13, "the rest": 6}, "states_at_the_fermi_level_per_eV_per_atom_of_its_element": {"Ru 4d": 0.74, "Ir 5d": 0.58}}, "structure": {"cell": {"a": 9.759, "b": 2.709, "c": 6.353, "beta": 103.58}, "sites": [["Ru", "2a", 0, 0, 0], ["Ru", "2a", 0.0551, 0, 0.6084], ["Ru", "2a", 0.334, 0, 0.6642], ["Ru", "2a", 0.3898, 0, 0.2795], ["Ru", "2a", 0.6667, 0, 0.334], ["Ir", "2a", 0.7227, 0, 0.9439]], "relaxed_in": "r²SCAN", "starting_structure": "a calculated one from the Alexandria database"}, "ground_state": {"method": "r²SCAN", "program": "our DFT code", "energy_above_hull_meV_per_atom": 6, "magnetic_order": "none"}, "notes_on_the_results": {"notes": ["Within 1.5 eV of the Fermi level the density of states, per eV and atom and averaged over about 0.1 eV, is highest (1.93) at +1.45 eV. Within 1.5 eV of the Fermi level it is lowest (0.75) at −0.15 eV.", "The remaining notes are on the crystal's structure and ground state.", "Another structure of this formula, one from Alexandria in space group P-62m, lies 6 meV per atom below the crystal."]}, "run_times": {"this_property": ["Our DFT code, r²SCAN single point with density of states (6 atoms, 1,176 k-points, 6,875-point k-mesh for the density of states): 49 s on 16 vCPUs (AMD EPYC)."]}}